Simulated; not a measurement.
{"formula": "TiPtZn2", "space_group": "F-43m", "property": "optical response and colour of a metal", "method": {"name": "r²SCAN", "program": "dft", "known_error": "In our tests on 21 metals, its reflectance near 633 nm missed the measured one by 4 percentage points in the median, but by 19 to 28 in copper, TiN and AuAl₂, and in an earlier test by 38 in VN."}, "notes": ["The spectrum is that of independent particles, without local fields or spin–orbit coupling. The free electrons' damping isn't calculated, but taken as 0.1 eV. The transitions between bands are smeared by 0.1 eV, and their lifetimes, which would smooth peaks and dips, are left out.", "A reflectance is a flat surface's at normal incidence, and the colour is that of its mirror reflection in daylight. They and ε are means over polarisations. The film is free-standing and has that mean ε, and the sunlight is AM1.5G. The sphere is far smaller than the wavelength, and a value for a range is a mean over photon energy. The dip is the lowest clear local minimum from 390 to 750 nm, and its place is only rough.", "The lowest plasmon is taken as the first energy at which ε₁ rises through zero with an ε₂ under 2, or under 5 if that zero is sharp. The strongest peak of energy loss can lie far higher. Over 8 eV ε₁ often grazes zero, so the plasmon can be many eV wide, and another zero could have counted. Its energy hasn't been tested against measurement."], "values": {"unscreened_plasma_energy_of_free_electrons_eV": 2.24, "lowest_plasmon_eV": 14.43, "interband_onset_eV": null, "reflectance_percent": {"450 nm": 43, "550 nm": 50, "633 nm": 57, "650 nm": 58}, "permittivity_at_633_nm": {"ε1": -1.3, "ε2": 22}, "dip_in_reflectance": {"wavelength_nm": 460, "reflectance_percent": 43}, "interband_ε2": {"0.5 eV": 0.29, "0.75 eV": 0.14, "1 eV": 17, "1.25 eV": 37, "1.5 eV": 54, "2 eV": 21, "3 eV": 17, "5 eV": 15}, "plasmonic_quality_−ε1/ε2_at_633_nm": 0.06, "colour_CIELAB": {"L*": 76, "a*": 3, "b*": 7, "C*": 8}, "sunlight_absorbed_by_an_opaque_piece_percent": 45, "daylight_through_a_10_nm_film_percent": 26, "absorption_of_a_small_sphere_in_water_um2_per_um3": {"400 to 700 nm": 14, "700 to 1350 nm": 2.3}, "mean_interband_ε2_from_800_to_2500_nm": 23}, "structure": {"cell": {"a": 6.15}, "sites": [["Ti", "4a", 0, 0, 0], ["Pt", "4c", 0.25, 0.25, 0.25], ["Zn", "4b", 0.5, 0.5, 0.5], ["Zn", "4d", 0.75, 0.75, 0.75]], "relaxed_in": "r²SCAN", "starting_structure": "a calculated one from the Open Quantum Materials Database"}, "ground_state": {"method": "r²SCAN", "program": "dft", "energy_above_hull_meV_per_atom": 10, "magnetic_order": "none"}, "notes_on_the_results": {"notes": ["The mean ε₁ first rises through zero at 0.39 eV, but with an ε₂ of 8.7 that is too damped to count as a plasmon. The lowest zero that is sharp, or has little loss, is the plasmon at 14.43 eV.", "Up to 8 eV, the mean ε₂ of the transitions between bands has local peaks of 62 at 1.4 eV and 17 at 4.6 eV. It is already over 1 at 0.3 eV, the lowest energy that is looked at, so no onset is given. But it falls under 1 higher up. Counting only energies below 5 eV, it stays there longest from 0.34 eV, and that stretch ends at 0.83 eV. A clear window, in which it stays under 1 just above the plasmon, is looked for only where the plasmon lies under 5 eV.", "Between 0.5 and 5 eV, a small sphere of it in water absorbs with its most prominent peak at 3.13 eV, where its cross-section for each volume is 25 μm² per μm³ and ε is 1.1 + 12i. By 5 eV that cross-section has risen further, to 36. The sphere's plasmon needs ε₁ near −3.5 and a small ε₂."]}, "run_times": {"this_property": ["r²SCAN single point with independent-particle optics (4 atoms, 1,024 k-points, 57 bands, k·p interpolation between the k-points): 34 s on 4 vCPUs (AMD EPYC)."]}}